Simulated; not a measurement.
{"series": "Fe in place of Ga at the dislocations of GaN", "what_changes": "the dislocation", "about": "These values are gathered from the members' own records, and the series may have further members that aren't given here. A pair of members is compared in the methods that have both. The methods disagree on it if two put it in opposite orders, each by more than any stated margin, and it's otherwise too close to tell if one is within that margin. Signs are counted likewise. A percentage is null where the mean size is within the margin. Agreement between methods doesn't show that they're right.", "quantities": [{"quantity": "the binding energy at the best place found, with the Fermi level at mid-gap unless a note says otherwise, in eV (positive for attraction)", "methods_and_checks": ["Plane-wave PAW DFT, on periodic arrays of dislocations 1 to 4 nm apart. r²SCAN relaxed the structures, and the other methods are single points. This kind of calculation missed its small check against measurements. In Si, r²SCAN binds neutral O 44% and neutral B 90% more strongly than measured, and neutral Au 53% more weakly, though measurements average over sites. A weaker check of sites, mostly against images of nitride alloys, passed with 9 of 10: in eight cases in GaN, AlN and diamond (four from one experiment) r²SCAN puts the solute on the observed side of the core, as its size alone would, and in GaN it picks the dislocation that gathers more Al, but not the one that gathers more Mg. Binding energies in other hosts, and the charge levels, are unchecked."], "members": [{"member": "perfect basal screw dislocation (shuffle set)", "r²SCAN": 0.44, "HSE06": 0.4, "dielectric-dependent r²SCAN hybrid": 0.41}, {"member": "threading edge (a-type) dislocation (5/7 ring)", "note": "Its charge is +1 at the core and 0 in the perfect crystal. Its Fermi level is 51% of the way up the gap.", "r²SCAN": 0.98, "HSE06": 1.05, "dielectric-dependent r²SCAN hybrid": 0.91}, {"member": "threading edge (a-type) dislocation (8 ring)", "r²SCAN": 0.54, "HSE06": 0.43, "dielectric-dependent r²SCAN hybrid": 0.38}, {"member": "threading screw (c-type) dislocation", "note": "Its charge is +1 at the core and 0 in the perfect crystal. Its record lists doubts.", "r²SCAN": 1.14, "HSE06": 1.06, "dielectric-dependent r²SCAN hybrid": 0.94}, {"member": "threading mixed (a+c) dislocation", "note": "The main value in the dielectric-dependent r²SCAN hybrid is for another structure at the core, which was relaxed with 5 μB, while r²SCAN's has 3. Its record lists other doubts.", "r²SCAN": 0.86, "HSE06": 0.58, "dielectric-dependent r²SCAN hybrid": 0.49}], "agreement": {"margin": 0.03, "all methods": {"on_each_member's_sign": {"agree": 5, "disagree": 0}, "on_each_pair's_order": {"agree": 8, "disagree": 0, "too_close_to_tell": 2}}, "HSE06 against r²SCAN": {"on_each_member's_sign": {"agree": 5, "disagree": 0}, "on_each_pair's_order": {"agree": 8, "disagree": 0, "too_close_to_tell": 2}, "mean_difference": -0.088, "mean_absolute_difference_as_percent_of_the_mean_size": 14.6, "mean_absolute_difference_in_changes_between_members_as_percent_of_their_mean_size": 41.8}, "dielectric-dependent r²SCAN hybrid against r²SCAN": {"on_each_member's_sign": {"agree": 5, "disagree": 0}, "on_each_pair's_order": {"agree": 8, "disagree": 0, "too_close_to_tell": 2}, "mean_difference": -0.166, "mean_absolute_difference_as_percent_of_the_mean_size": 21.0, "mean_absolute_difference_in_changes_between_members_as_percent_of_their_mean_size": 44.0}}}]}